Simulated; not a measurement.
{"formula": "Fe2CoPtN", "space_group": "P4/mmm", "property": "magnetic ground state among collinear orders", "method": {"name": "r²SCAN", "program": "dft", "known_error": "On metals of V to Ni other than oxides and halides in our tests, it told rightly whether a magnet has a net moment or is an antiferromagnet in 82 of 96, made strong magnets' net moments 14% too large on average, and gave moments to 13 of 22 that have no magnetic order. Its competing phases and elements may have used any of our builds. Put on one zero, their energies agreed within 0.13 meV per atom in nine of ten, but about one magnetic run in fifty ended in another state."}, "notes": ["The moments are spins alone, and a site's is that within a sphere whose radius is about 0.4 of its atom's shortest bond.", "The values with spin–orbit coupling rest on a further run, with no atom moved and the spins started along c. All the others leave it out.", "Moments that are too large can reverse the polarisation's sign, as they do in iron.", "In our tests r²SCAN made most magnetic metals' net moments too large, a few by over half. A weak moment can be several times too large, and even a large one may not be real."], "caution": "Some of these results are doubtful; see the notes after them.", "values": {"magnetic_order": "ferromagnetic", "kind_of_order_is_decided_in_this_method": true, "net_moment_μB_per_formula_unit": 7.73, "magnetisation_T": 1.6, "site_moments_μB": {"Fe": 2.77, "Co": 1.5, "Pt": 0.43, "N": 0.05}, "spin_polarisation_at_fermi_level_percent": -65, "with_spin_orbit": {"sizes_of_spin_moments_μB": {"Fe": 2.77, "Co": 1.52, "Pt": 0.43}, "net_spin_moment_μB_per_formula_unit": 7.79}, "without_it_on_the_same_k_points": {"sizes_of_spin_moments_μB": {"Fe": 2.79, "Co": 1.54, "Pt": 0.44}, "net_spin_moment_μB_per_formula_unit": 7.85}, "list_of_orders": [{"order": "parallel spins", "energy_meV_per_magnetic_atom": 0}, {"order": "spins opposed in 1/4 of the Co–Fe pairs at 2.70 Å, 1/4 of the Fe–Fe pairs at 2.74 Å, half of the Co–Co pairs at 3.75 Å and half of the bridged Fe–Fe pairs at 3.87 Å", "energy_meV_per_magnetic_atom": 94}, {"order": "spins opposed in 1/4 of the Co–Fe pairs at 2.70 Å, half of the Fe–Fe pairs at 2.74 Å, none of the Co–Co pairs at 3.75 Å and half of the bridged Fe–Fe pairs at 3.87 Å", "energy_meV_per_magnetic_atom": 94}, {"order": "Co opposed to Fe (spins opposed in all of the Co–Fe pairs at 2.70 Å, none of the Fe–Fe pairs at 2.74 Å, none of the Co–Co pairs at 3.75 Å and none of the bridged Fe–Fe pairs at 3.87 Å) (1.2 μB on Co)", "energy_meV_per_magnetic_atom": 151}, {"order": "spins opposed in half of the Co–Fe pairs at 2.70 Å, half of the Fe–Fe pairs at 2.74 Å, all of the Co–Co pairs at 3.75 Å and all of the bridged Fe–Fe pairs at 3.87 Å", "energy_meV_per_magnetic_atom": 193}]}, "structure": {"cell": {"a": 3.873, "c": 3.755}, "sites": [["Fe", "2e", 0, 0.5, 0.5], ["Co", "1a", 0, 0, 0], ["Pt", "1c", 0.5, 0.5, 0], ["N", "1b", 0, 0, 0.5]], "relaxed_in": "r²SCAN", "starting_structure": "a calculated one from the Alexandria database"}, "ground_state": {"method": "r²SCAN", "program": "dft", "energy_above_hull_meV_per_atom": 22}, "notes_on_the_results": {"notes": ["By their coarse meshes of k-points, the list's energies can be several meV off.", "The polarisation is averaged over about 0.1 eV, and is negative since it favours the minority spin.", "The pairs that N bridges at over 140° are Co–N–Co at 3.75 Å (180°); and Fe–N–Fe at 3.87 Å (180°).", "This is the lowest state found from 11 collinear starts. The list's distances and energies, per Fe or Co atom, are from rougher runs with fewer k-points, on the structure relaxed from parallel spins. With the two compared states relaxed and with the full k-points, the best other state (spins opposed in 1/4 of the Co–Fe pairs at 2.70 Å, half of Fe–Fe at 2.74 Å, none of Co–Co at 3.75 Å and half of bridged Fe–Fe at 3.87 Å) lies 78 meV per Fe or Co atom higher. The list leaves out further states, from +126 up."]}}